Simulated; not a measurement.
{"formula": "Cu6Sn5", "space_group": "C2/c", "property": "relaxed structure and ground state", "method": {"name": "r²SCANh", "program": "dft", "in_general": "The crystal is relaxed with density functional theory in a plane-wave PAW code, using r²SCANh, a hybrid of r²SCAN with a tenth of exact exchange, with spin. DFT starts from a learned potential's guess (PET-MAD or PET-OMat) where that lies near the starting structure, and from the starting structure too where the guess goes far. A few collinear magnetic orders are tried wherever a moment survives, and the relaxation keeps the starting symmetry unless such an order lowers it. All this is at 0 K, for perfectly ordered crystals, without zero-point energy, spin–orbit coupling, a Hubbard U or long-range dispersion forces. Here r²SCAN relaxes each crystal first and searches its magnetic orders. r²SCANh then relaxes it again on a coarser k-mesh, and its energy is corrected to the usual mesh by the change that r²SCAN shows between the two. That leaves an error of about 2 meV per atom in an insulator, and up to 20 in a metal. Where both functionals give a crystal no moments and a gap of over 0.15 eV, and r²SCAN shows that the coarser mesh displaces its structure, that is corrected in the same way."}, "notes": ["r²SCANh began from r²SCAN's result, and ran on a coarser k-mesh. Its energy is corrected to the usual mesh by the change that r²SCAN shows between the two, which in a metal leaves it uncertain by 5 to 20 meV per atom."], "structure": {"cell": {"a": 10.989, "b": 7.244, "c": 9.823, "beta": 98.74}, "sites": [["Cu", "4a", 0, 0, 0], ["Cu", "4e", 0, 0.1616, 0.25], ["Cu", "8f", 0.1009, 0.475, 0.2026], ["Cu", "8f", 0.1939, 0.0043, 0.8912], ["Sn", "4e", 0, 0.8015, 0.25], ["Sn", "8f", 0.1086, 0.3374, 0.4705], ["Sn", "8f", 0.2144, 0.1549, 0.143]], "relaxed_in": "r²SCANh", "starting_structure": "a measured one from the Crystallography Open Database", "before_relaxation": {"space_group": "C2/c", "cell": {"a": 11.036, "b": 7.288, "c": 9.841, "beta": 98.81}, "sites": [["Cu", "4a", 0, 0, 0], ["Cu", "4e", 0, 0.1667, 0.25], ["Cu", "8f", 0.1, 0.4862, 0.2], ["Cu", "8f", 0.1959, 0.0069, 0.8917], ["Sn", "4e", 0, 0.8057, 0.25], ["Sn", "8f", 0.1083, 0.3472, 0.4666], ["Sn", "8f", 0.2116, 0.1667, 0.1442]]}}, "values": {"volume_Å3_per_atom": 17.57, "density_g_per_cm3": 8.38, "formation_energy_eV_per_atom": 0.014, "band_gap_eV": 0.0, "magnetic_order": "none"}, "measured": ["Measured at an unlisted temperature: a = 11.036 Å, b = 7.288 Å, c = 9.841 Å and β = 98.81° (Larsson et al., Acta Crystallographica B, 1994; COD 2101211). The relaxed volume is 1.2% smaller. In the measured cell, the relaxed fractional coordinates put every atom within 0.10 Å of its measured place."], "notes_on_the_results": {"notes": ["Relaxed Cu₆Sn₅: space group C2/c, 22 atoms in the primitive cell, 17.57 Å³ per atom, 8.38 g/cm³", "Neighbours: Cu1 has 4 Cu (2 at 2.52 and 2 at 2.72 Å) and 6 Sn (2 at 2.75, 2 at 2.79 and 2 at 2.85 Å). Cu2 has 6 Cu (2 at 2.60, 2 at 2.65 and 2 at 2.72 Å) and 5 Sn (1 at 2.61, 2 at 2.64 and 2 at 2.72 Å). Cu3 and Cu4 have 3 Cu at 2.52 to 2.65 Å and 6 Sn at 2.67 to 2.83 Å. Sn1 has 7 Cu at 2.61 to 2.85 Å and 4 Sn (2 at 3.31 and 2 at 3.33 Å). Sn2 and Sn3 have 7 Cu at 2.64 to 2.83 Å and 3 Sn at 3.31 to 3.33 Å.", "Formation energy: 0.014 eV per atom, from fcc Cu (space group Fm-3m) and grey Sn (space group Fd-3m).", "Magnetism: no moments. No lower state with moments came from a search in r²SCAN.", "r²SCAN had relaxed the crystal to 17.66 Å³ per atom.", "Band gap (r²SCANh): none, so it is a metal."]}, "run_times": {"this_calculation": ["The learned potential PET-MAD, first guess at the structure, which DFT may not use (22 atoms): 21 s on 4 vCPUs (Intel Xeon).", "r²SCAN single point, 6 runs (22 atoms): from 8 s (96 k-points, light settings) to 20 s (256 k-points) on 16 vCPUs, summing to 89 s.", "r²SCAN single point (22 atoms, 36 k-points): 26 s on 4 vCPUs (Intel Xeon).", "r²SCAN relaxation, 2 runs (22 atoms, 4 steps): 14 s (100 k-points) and 30 s (256 k-points) on 16 vCPUs (AMD EPYC).", "r²SCANh relaxation (22 atoms, 36 k-points, 4 steps): 8.3 min on 32 vCPUs (AMD EPYC).", "Together these used 5.1 vCPU-hours."]}}